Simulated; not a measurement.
{"formula": "LiCd2GaSe4", "space_group": "I-4", "property": "band gap under pressure", "method": {"name": "r²SCAN+rVV10, from cells of slightly less and more volume with the shape and atoms relaxed, at 0 K", "program": "dft", "known_error": "In our tests of r²SCAN on nine mostly stiff crystals without moments, the gap's dE/d ln V was on average 1.0 eV from the measured one and its dE/dP 7 meV per GPa, though a soft crystal's error per GPa can be many times that."}, "notes": ["The remaining notes are on the crystal's structure and ground state.", "The gap in r²SCAN+rVV10 is typically 20 to 30% too narrow, by our tests."], "structure": {"cell": {"a": 5.875, "c": 11.77}, "sites": [["Li", "2a", 0, 0, 0], ["Cd", "2b", 0, 0, 0.5], ["Cd", "2c", 0, 0.5, 0.25], ["Ga", "2d", 0, 0.5, 0.75], ["Se", "8g", 0.2214, 0.2573, 0.8728]], "relaxed_in": "r²SCAN+rVV10", "starting_structure": "a calculated one from the Alexandria database"}, "values": {"gap_slope_with_pressure_meV_per_GPa": 67.8, "gap_slope_with_log_volume_eV": -3.2, "least_direct_gap_slope_with_log_volume_eV": -3.2, "hydrostatic_bulk_modulus_GPa": 47.3}, "ground_state": {"method": "r²SCAN+rVV10", "program": "dft", "energy_above_hull_meV_per_atom": 2, "band_gap_eV": 1.78, "magnetic_order": "none"}, "notes_on_the_results": {"notes": ["With 2% less and more volume (steps of 0.02 in ln V), and the shape and atoms relaxed, the pressure changes by +0.99 and −0.90 GPa, which is a bulk modulus of 47.3 GPa. Each 1% of volume changes a by 0.31% and c by 0.39%.", "The r²SCAN+rVV10 gap changes by +64 meV when squeezed and by −64 meV when stretched, so dE/d ln V is −3.20 eV and dE/dP is 67.8 meV per GPa.", "The gap stays direct, so the least direct gap has nearly the same slope."]}, "run_times": {"this_property": ["r²SCAN+rVV10 relaxation in a fixed cell, 7 runs (8 atoms, 200 k-points): from 9 s (1 step) to 43 s (4 steps) on 16 vCPUs (Intel Xeon), summing to 2.1 min.", "r²SCAN+rVV10 single point with band energies, 3 runs (8 atoms, 4×4×4 k-mesh, bands at 44 k-points): 14 to 22 s each on 4 vCPUs (Intel Xeon), summing to 51 s.", "Together these used 37 vCPU-minutes."]}}